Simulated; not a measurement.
{"formula": "YCuAl", "space_group": "P-62m", "property": "optical response and colour of a metal", "method": {"name": "r²SCAN", "program": "dft", "known_error": "In our tests on 21 metals, its reflectance near 633 nm missed the measured one by 4 percentage points in the median, but by 19 to 28 in copper, TiN and AuAl₂, and in an earlier test by 38 in VN."}, "notes": ["The spectrum is that of independent particles, without local fields or spin–orbit coupling. The free electrons' damping isn't calculated, but taken as 0.1 eV. The transitions between bands are smeared by 0.1 eV, and their lifetimes, which would smooth peaks and dips, are left out.", "A reflectance is a flat surface's at normal incidence, and the colour is that of its mirror reflection in daylight. They and ε are means over polarisations. The film is free-standing and has that mean ε, and the sunlight is AM1.5G. The sphere is far smaller than the wavelength, and a value for a range is a mean over photon energy.", "r²SCAN puts the filled d bands of Cu too high, so any transitions from them begin too low, in a true metal by some tenths of an eV.", "The lowest plasmon is taken as the first energy at which ε₁ rises through zero with an ε₂ under 2, or under 5 if that zero is sharp. The strongest peak of energy loss can lie far higher. Over 8 eV ε₁ often grazes zero, so the plasmon can be many eV wide, and another zero could have counted. Its energy hasn't been tested against measurement."], "caution": "The crystal's structure or ground state is in some doubt; see the notes after the results.", "structure": {"cell": {"a": 7.013, "c": 4.019}, "sites": [["Y", "3f", 0.4142, 0, 0], ["Cu", "1a", 0, 0, 0], ["Cu", "2d", "1/3", "2/3", 0.5], ["Al", "3g", 0.7668, 0, 0.5]], "relaxed_in": "r²SCAN", "starting_structure": "a calculated one from the Materials Project"}, "values": {"unscreened_plasma_energy_of_free_electrons_eV": 3.85, "least_unscreened_plasma_energy_over_polarisations_eV": 3.55, "polarisation_of_plasmon_and_onset": "along c", "lowest_plasmon_eV": 14.04, "interband_onset_eV": null, "reflectance_percent": {"450 nm": 51, "550 nm": 53, "633 nm": 54, "650 nm": 54}, "permittivity_at_633_nm": {"ε1": -0.7, "ε2": 18}, "interband_ε2": {"0.5 eV": 44, "0.75 eV": 36, "1 eV": 29, "1.25 eV": 24, "1.5 eV": 25, "2 eV": 18, "3 eV": 13, "5 eV": 7.5}, "plasmonic_quality_−ε1/ε2_at_633_nm": 0.04, "colour_CIELAB": {"L*": 78, "a*": 2, "b*": 2, "C*": 2}, "sunlight_absorbed_by_an_opaque_piece_percent": 43, "daylight_through_a_10_nm_film_percent": 26, "width_of_hyperbolic_range_eV": 0.0, "absorption_of_a_small_sphere_in_water_um2_per_um3": {"400 to 700 nm": 17, "700 to 1350 nm": 5.6}, "mean_interband_ε2_from_800_to_2500_nm": 30}, "ground_state": {"method": "r²SCAN", "program": "dft", "energy_above_hull_meV_per_atom": 0, "magnetic_order": "none"}, "notes_on_the_results": {"notes": ["The free electrons' plasma energy is 3.85 eV (3.6 across c and 4.4 along c). The plasmon is given for light polarised along c, where the crystal conducts best. That polarisation's ε₁ first rises through zero at 1.32 eV, but with an ε₂ of 16 that is too damped to count as a plasmon. The lowest zero that is sharp, or has little loss, is the plasmon at 14.04 eV.", "For light polarised along c, the ε₂ of the transitions between bands is already over 1 at 0.3 eV, the lowest energy that is looked at, so no onset is given. A clear window, in which it stays under 1 just above the plasmon, is looked for only where the plasmon lies under 5 eV.", "At 633 nm, by axis, ε is 1.1 + 19i across c and −4.2 + 16i along c. Depending on the polarisation, it reflects 52% across c and 56% along c, a contrast of 4 points.", "The absorption of a small sphere of it in water has no strong, clear peak between 0.5 and 5 eV, but rises to 66 μm² per μm³ by 5 eV. The sphere's plasmon needs ε₁ near −3.5 and a small ε₂.", "From 2.74 eV to 3.43 eV, ε₁ is negative for one polarisation and positive for another, and that is the widest of several such stretches. But to count as hyperbolic it has to be larger in size than ε₂ in both, and no such range is 0.05 eV wide. Within that stretch it comes nearest at 3.20 eV, where ε is −4.1 + 11i across c and 2.1 + 11i along c.", "The remaining notes are on the crystal's structure and ground state.", "Learned potentials relaxed some other structures of this formula and put them higher, and DFT didn't calculate them, so one may still be lower."]}, "run_times": {"this_property": ["r²SCAN single point with independent-particle optics (9 atoms, 396 k-points, 65 empty bands): 18 min on 4 vCPUs (AMD EPYC)."]}}